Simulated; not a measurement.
{"formula": "K3NaTl2Br6", "space_group": "C2/m", "property": "spin–orbit splittings at the band edges", "method": {"name": "r²SCAN with spin–orbit coupling", "program": "dft", "known_error": "In our tests on 11 semiconductors with no atom heavier than tellurium, r²SCAN's split-off energies were typically 5% under the measured ones (in Carrier and Wei, arXiv:cond-mat/0403409), while its gaps are usually too narrow, and its spin splittings have had only one test against measurement (Sakano et al., arXiv:1205.3005)."}, "notes": ["The bands, and so the gap, were made self-consistent with spin–orbit coupling, with no atom moved.", "The crystal has an inversion, which with time reversal keeps every level twofold, so no band's spins are split.", "Coordinates of k are in the reciprocal axes of the conventional cell.", "The remaining notes are on the crystal's structure and ground state.", "Without spin–orbit coupling, the gap in r²SCAN+rVV10 of a halide of Tl or Pb is typically about 10% too narrow.", "With spin–orbit coupling a gap in r²SCAN+rVV10 is usually too narrow, so it needn't be nearer the real one than the gap without."], "structure": {"cell": {"a": 7.974, "b": 13.785, "c": 7.865, "beta": 109.82}, "sites": [["K", "2a", 0, 0, 0], ["K", "4g", 0, 0.3268, 0], ["Na", "2d", 0, 0.5, 0.5], ["Tl", "4h", 0, 0.1644, 0.5], ["Br", "4i", 0.2705, 0, 0.7468], ["Br", "8j", 0.2375, 0.3432, 0.7437]], "relaxed_in": "r²SCAN+rVV10", "starting_structure": "a calculated one from the Alexandria database"}, "values": {"r²SCAN_gap_without_the_coupling_eV": 3.93, "r²SCAN_gap_with_the_coupling_eV": 3.7, "valence_top_at": "zone-boundary point k = (0.5, 0.5, 0)", "conduction_bottom_at": "zone-boundary point k = (0, 0, 0.5)", "valence_spin_splitting_meV": 0, "valence_spin_splitting_coefficient_α_eV_Å": 0, "conduction_spin_splitting_meV": 0, "conduction_spin_splitting_coefficient_α_eV_Å": 0}, "ground_state": {"method": "r²SCAN+rVV10", "program": "dft", "energy_above_hull_meV_per_atom": 26, "magnetic_order": "none"}, "notes_on_the_results": {"notes": ["Without the coupling, neither edge is a threefold level that lies clear of the other bands, so no split-off energy is given."]}, "run_times": {"this_property": ["r²SCAN single point, 2 runs (12 atoms): 9 s (3×3×3 k-mesh) and 31 s (96 k-points) on 4 vCPUs (Intel Xeon).", "r²SCAN single point with band energies, 2 runs (12 atoms, 3×3×3 k-mesh): 9 s (bands at 55 k-points) and 13 s (bands at 81 k-points) on 16 vCPUs (Intel Xeon).", "r²SCAN+SOC single point with band energies (12 atoms, 3×3×3 k-mesh, with a search for the band edges over many further k-points): 14 s on 16 vCPUs (Intel Xeon).", "Together these used 12 vCPU-minutes."]}}